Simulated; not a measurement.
{"material": "amorphous SiO₂/largely crystalline HfO₂ with an oxide layer of 50% Al and 50% Ce, at 10.9×10¹⁴ cations/cm²", "family": "thinner and thicker dipole layers between amorphous silica and largely crystalline hafnia", "design": {"dopant": "Al", "codopant": "Ce", "share": 50, "cations": 12}, "added_cations_1e14_per_cm2": {"Al": 5.44, "Ce": 5.44}, "method": "Learned potentials made this structure. NEP89 quenched the two films, and PET-MAD relaxed them, and then, with every mass set to 25 u, melted the middle of the stack at 5000 K, held it at 3200 K for 4.5 ps, cooled it to 1400 K in 9 ps and then to 100 K, and relaxed it. r²SCAN at 500 eV (PAW, Γ point, dipole correction) then relaxed it for up to 12 steps, towards 0.12 eV/Å. Atoms tagged 0 stayed where the potentials put them, and those tagged 2 moved as one body. The undoped stacks' and crystalline oxides' values were calculated beforehand in the DFT code, with the same PAW files. A threshold shift is the vacuum step of a blank, which is the same stack with a layer of HfO₂, less this stack's. The blank's layer has as many cations as this one. What HSE06 adds to the blank is taken from a blank with eight. No cell was tested for whether bonds still join the silica to the hafnia.", "check_against_measurements": "At this dose the method failed its check. With La, Al and Y, mean shifts from the blank were 0.37 V off, where predicting no shift gives 0.29, though the three came out in the measured order. From the stack with no layer, which wasn't the check's zero, they were 0.20 V off. The measured values were interpolated or scaled from other doses, and the other elements and quantities are unchecked at this one. Measured with Al alone, in other stacks: +40 mV for each 10¹⁴/cm² (Suarez-Segovia et al., IEEE Electron Device Letters), and +0.12 V for 0.56 nm of its oxide (Zheng et al., IEEE Transactions on Electron Devices, 2022). No measured shift was compared for Ce.", "limits": "There is no silicon channel, gate metal or fixed charge, and the layer was put at the interface by hand. The potentials have no explicit long-range electrostatics. PET-MAD's energies favour large dipoles more than r²SCAN's do, so it probably exaggerates differences between layers. The slab's free faces can set its gap. The melt's height is fixed by an assumed volume for each oxide, which the added thickness mostly repeats.", "note": "This is one small glass. Its step scatters from glass to glass by 0.6 to 1.2 V, depending on the layer, so only the mean of many is a prediction. A state's shares are as the DFT code divides it among the atoms, and another division would give other shares.", "zero_of_the_shifts": "The blank only adds HfO₂ to HfO₂, which should shift nothing, yet its vacuum step lies 0.41 ± 0.05 V from that of the stack with no layer, for an unknown cause. So the zero of these shifts is unsure by about that much, and those from the blank were mostly more negative than the measured ones.", "threshold_shift_of_all_cells_V": {"mean": -0.475, "standard_error": 0.065, "cells": 122, "mean_from_the_stack_with_no_layer": -0.058}, "r2SCAN": {"vacuum_step_hafnia_less_silica_eV": -0.167, "slab_gap_eV": 0.909, "highest_filled_state_shares": {"Si": 0.0, "O": 0.95, "Hf": 0.05, "Al": 0.0, "Ce": 0.0}, "lowest_empty_state_shares": {"Si": 0.0, "O": 0.04, "Hf": 0.0, "Al": 0.0, "Ce": 0.96}, "threshold_shift_V": -1.909, "largest_force_left_eV_per_angstrom": 0.058, "dopants": {"Al": {"effective_coordination_number": 4.11, "oxygen_bond_angstrom": 1.775, "share_of_its_oxygens_on_Si": 0.4, "share_of_its_oxygens_on_Hf": 0.35}, "Ce": {"effective_coordination_number": 4.88, "oxygen_bond_angstrom": 2.225, "share_of_its_oxygens_on_Si": 0.38, "share_of_its_oxygens_on_Hf": 0.38}}, "Si_O_Si_bridges": 39, "oxygens_on_one_Si": 18, "O_O_bonds": 0}, "structure_from_the_learned_potentials": {"cell_angstrom": [10.5, 10.5, 30.0], "elements": "Si Si Si O O Si O Si O O O O O Si O Si O Si O O O Si O O Si O O O O O Si Si Si O Si Si O Si O O O O Si O Si O O O O O Si Si O O O Si Si O O O Si O O Si O O O O O O O O Hf O O O Hf O O O O O O O O O O O Hf Hf O O O O Hf O Hf Hf Hf Hf Hf O O O O Hf O Hf O Hf Hf O O O O Hf O O Hf O Hf Hf Hf O O Hf Hf O Hf Hf O O O O Hf O O O O O O O O O O O Al Ce Ce O O O Al O O Ce O O O Al O O O Al O Al Ce Ce O O O O Al Ce O O O", "tags": "100000100111101010100010000011111100110000011010001111111110111101101000122212212212222111111221112121211212122211211122211221112212212111221221111111111111111111111111111111111", "positions_angstrom": [[7.863, 4.248, 13.567], [4.351, 6.326, 8.758], [2.448, 8.462, 7.909], [2.838, 4.144, 6.069], [7.627, 9.33, 5.212], [5.653, 1.527, 7.659], [4.921, 0.998, 8.976], [7.677, 0.293, 5.906], [6.146, 0.677, 6.339], [9.629, 5.044, 17.294], [9.516, 8.777, 13.568], [3.689, 6.518, 10.247], [2.018, 9.506, 12.778], [7.079, 5.138, 6.012], [6.306, 9.5, 9.658], [1.261, 4.443, 6.319], [1.901, 4.641, 10.374], [0.442, 7.311, 6.26], [2.116, 1.34, 11.427], [1.574, 8.473, 6.526], [0.241, 3.421, 5.518], [9.214, 2.897, 5.834], [9.32, 6.792, 11.846], [8.537, 1.519, 5.175], [8.112, 7.9, 5.842], [5.745, 7.101, 8.6], [7.882, 7.853, 7.462], [10.353, 6.924, 7.711], [9.732, 4.844, 9.972], [4.417, 8.534, 17.321], [0.066, 7.807, 9.131], [8.01, 9.7, 9.958], [8.697, 5.573, 10.964], [0.867, 6.914, 10.23], [7.291, 6.694, 8.452], [4.309, 4.074, 6.748], [6.653, 4.941, 14.372], [8.552, 8.017, 12.553], [3.362, 9.729, 8.257], [4.557, 2.524, 7.06], [8.149, 4.062, 5.45], [8.451, 0.153, 7.324], [8.473, 1.536, 8.192], [9.201, 8.641, 9.502], [4.62, 10.004, 9.396], [7.405, 5.312, 7.603], [1.245, 8.875, 8.921], [3.285, 7.091, 7.824], [7.002, 2.208, 8.262], [9.685, 7.836, 5.407], [2.918, 0.108, 12.041], [2.178, 6.159, 10.884], [7.728, 6.405, 9.952], [7.959, 2.628, 13.708], [0.595, 3.268, 12.658], [3.785, 2.489, 18.549], [0.668, 2.098, 11.552], [8.524, 0.728, 9.657], [2.24, 6.408, 12.448], [4.376, 4.826, 8.182], [10.241, 1.445, 16.309], [7.9, 4.586, 11.945], [0.64, 0.956, 17.573], [0.626, 4.128, 9.511], [0.984, 4.418, 7.939], [0.409, 2.595, 9.995], [10.062, 0.99, 11.968], [9.368, 2.627, 7.432], [0.177, 7.576, 16.205], [7.318, 6.586, 5.277], [1.026, 5.926, 5.681], [5.529, 4.662, 5.822], [1.151, 9.675, 20.659], [3.91, 6.365, 23.002], [6.397, 1.119, 24.761], [3.91, 9.865, 23.004], [6.539, 2.91, 20.713], [6.44, 6.366, 22.805], [1.192, 6.361, 22.826], [0.06, 6.394, 19.213], [6.396, 4.617, 24.759], [3.598, 1.111, 24.822], [5.418, 1.164, 21.206], [8.837, 8.113, 24.825], [1.152, 4.612, 24.782], [6.397, 8.122, 24.755], [9.167, 2.858, 23.01], [8.045, 1.23, 20.947], [6.703, 10.134, 20.698], [3.958, 8.209, 19.406], [5.169, 7.987, 21.175], [10.484, 4.694, 21.18], [8.804, 1.702, 17.064], [6.439, 9.872, 22.801], [2.449, 6.362, 24.405], [5.181, 6.461, 19.103], [1.467, 6.314, 20.712], [9.192, 4.621, 19.49], [10.284, 1.11, 23.305], [9.295, 1.204, 19.293], [7.69, 9.863, 24.389], [2.508, 8.056, 20.869], [1.194, 9.863, 22.824], [3.933, 4.615, 14.016], [2.502, 4.679, 20.7], [2.449, 2.861, 24.405], [7.815, 4.596, 20.977], [10.282, 4.61, 23.307], [6.616, 0.015, 13.704], [7.69, 6.363, 24.392], [2.449, 9.862, 24.406], [9.166, 9.861, 23.008], [2.401, 9.715, 19.002], [2.874, 2.052, 19.805], [6.442, 2.861, 22.802], [1.395, 3.025, 20.722], [5.416, 9.611, 19.226], [8.28, 8.278, 17.585], [7.69, 2.86, 24.391], [3.597, 8.112, 24.821], [5.028, 4.615, 23.286], [6.857, 2.403, 17.278], [6.486, 6.292, 20.67], [1.194, 2.857, 22.823], [3.912, 2.864, 23.006], [9.134, 7.945, 19.36], [6.473, 9.244, 17.498], [5.421, 2.532, 18.827], [5.027, 8.116, 23.283], [5.029, 1.115, 23.285], [2.405, 10.141, 15.842], [1.153, 8.114, 24.782], [8.836, 4.61, 24.823], [10.475, 8.066, 21.183], [10.283, 8.113, 23.307], [5.344, 4.562, 21.144], [0.355, 1.083, 21.052], [2.784, 7.173, 15.172], [1.153, 1.114, 24.782], [8.839, 1.109, 24.824], [7.604, 0.071, 18.796], [9.167, 6.362, 23.013], [3.596, 4.614, 24.82], [6.389, 7.64, 16.051], [4.654, 8.849, 14.544], [3.38, 3.954, 18.009], [2.685, 5.761, 14.015], [1.11, 8.848, 14.663], [5.586, 9.02, 12.746], [7.681, 8.231, 20.664], [10.094, 9.768, 19.351], [7.895, 2.952, 19.059], [4.494, 7.535, 15.857], [8.017, 9.358, 11.579], [1.291, 5.093, 14.864], [7.905, 6.151, 16.404], [7.106, 7.551, 13.081], [3.927, 9.832, 10.87], [5.347, 2.734, 15.753], [2.216, 0.176, 17.537], [6.259, 0.444, 16.488], [6.977, 4.344, 16.921], [10.089, 0.236, 15.21], [0.185, 3.903, 14.244], [9.185, 4.868, 14.283], [4.094, 5.533, 18.084], [1.076, 5.894, 16.937], [4.503, 0.739, 15.221], [4.625, 5.749, 16.4], [7.908, 6.198, 19.062], [0.235, 2.724, 15.513], [10.479, 2.989, 19.275], [5.156, 4.445, 15.198], [8.688, 0.627, 13.487], [4.086, 0.6, 13.057], [3.53, 1.353, 17.4], [2.684, 6.586, 18.544]]}, "structure_after_r2SCAN": {"cell_angstrom": [10.5, 10.5, 30.0], "elements": "Si Si Si O O Si O Si O O O O O Si O Si O Si O O O Si O O Si O O O O O Si Si Si O Si Si O Si O O O O Si O Si O O O O O Si Si O O O Si Si O O O Si O O Si O O O O O O O O Hf O O O Hf O O O O O O O O O O O Hf Hf O O O O Hf O Hf Hf Hf Hf Hf O O O O Hf O Hf O Hf Hf O O O O Hf O O Hf O Hf Hf Hf O O Hf Hf O Hf Hf O O O O Hf O O O O O O O O O O O Al Ce Ce O O O Al O O Ce O O O Al O O O Al O Al Ce Ce O O O O Al Ce O O O", "tags": "100000100111101010100010000011111100110000011010001111111110111101101000122212212212222111111221112121211212122211211122211221112212212111221221111111111111111111111111111111111", "positions_angstrom": [[8.093, 4.103, 13.49], [4.351, 6.326, 8.758], [2.448, 8.462, 7.909], [2.838, 4.144, 6.069], [7.627, 9.33, 5.212], [5.653, 1.527, 7.659], [4.944, 0.97, 8.975], [7.677, 0.293, 5.906], [6.146, 0.677, 6.339], [9.937, 4.79, 17.164], [9.609, 8.646, 13.51], [3.703, 6.497, 10.246], [2.11, 9.356, 12.657], [7.079, 5.138, 6.012], [6.372, 9.485, 9.615], [1.261, 4.443, 6.319], [1.942, 4.59, 10.34], [0.442, 7.311, 6.26], [2.23, 1.201, 11.301], [1.574, 8.473, 6.526], [0.241, 3.421, 5.518], [9.214, 2.897, 5.834], [9.405, 6.709, 11.761], [8.537, 1.519, 5.175], [8.112, 7.9, 5.842], [5.745, 7.101, 8.6], [7.882, 7.853, 7.462], [10.353, 6.924, 7.711], [9.767, 4.762, 9.916], [4.699, 8.373, 17.178], [0.095, 7.785, 9.128], [8.062, 9.688, 9.933], [8.742, 5.495, 10.906], [0.915, 6.88, 10.202], [7.291, 6.694, 8.452], [4.309, 4.074, 6.748], [6.924, 4.803, 14.341], [8.643, 7.929, 12.477], [3.362, 9.729, 8.257], [4.557, 2.524, 7.06], [8.149, 4.062, 5.45], [8.451, 0.153, 7.324], [8.473, 1.536, 8.192], [9.227, 8.614, 9.475], [4.668, 9.96, 9.346], [7.405, 5.312, 7.603], [1.255, 8.873, 8.926], [3.285, 7.091, 7.824], [7.002, 2.208, 8.262], [9.685, 7.836, 5.407], [3.008, -0.021, 11.968], [2.202, 6.101, 10.866], [7.745, 6.354, 9.937], [8.155, 2.486, 13.631], [0.762, 3.148, 12.514], [4.077, 2.276, 18.416], [0.78, 1.954, 11.444], [8.555, 0.727, 9.652], [2.262, 6.291, 12.442], [4.376, 4.826, 8.182], [10.514, 1.192, 16.174], [7.996, 4.474, 11.886], [0.939, 0.773, 17.433], [0.67, 4.057, 9.491], [0.984, 4.418, 7.939], [0.495, 2.5, 9.908], [10.185, 0.852, 11.906], [9.368, 2.627, 7.432], [0.436, 7.312, 16.051], [7.318, 6.586, 5.277], [1.026, 5.926, 5.681], [5.529, 4.662, 5.822], [1.451, 9.428, 20.523], [4.222, 6.111, 22.864], [6.709, 0.865, 24.623], [4.222, 9.611, 22.866], [6.827, 2.669, 20.584], [6.751, 6.112, 22.666], [1.504, 6.107, 22.688], [0.37, 6.149, 19.065], [6.708, 4.363, 24.621], [3.909, 0.857, 24.684], [5.727, 0.916, 21.058], [9.149, 7.859, 24.687], [1.463, 4.358, 24.644], [6.709, 7.868, 24.616], [9.478, 2.604, 22.872], [8.369, 0.966, 20.83], [7.015, 9.895, 20.577], [4.261, 7.984, 19.272], [5.469, 7.724, 21.023], [10.788, 4.45, 21.036], [9.069, 1.492, 16.862], [6.751, 9.618, 22.662], [2.76, 6.108, 24.267], [5.5, 6.234, 18.934], [1.76, 6.072, 20.6], [9.483, 4.362, 19.36], [10.596, 0.856, 23.167], [9.6, 0.955, 19.196], [8.002, 9.609, 24.251], [2.807, 7.812, 20.719], [1.505, 9.609, 22.686], [4.232, 4.524, 13.806], [2.789, 4.443, 20.495], [2.76, 2.607, 24.267], [8.117, 4.344, 20.837], [10.593, 4.356, 23.169], [6.734, -0.034, 13.598], [8.001, 6.109, 24.254], [2.76, 9.608, 24.268], [9.478, 9.607, 22.87], [2.702, 9.5, 18.873], [3.16, 1.828, 19.657], [6.753, 2.607, 22.664], [1.684, 2.788, 20.593], [5.725, 9.378, 19.103], [8.553, 8.024, 17.464], [8.001, 2.606, 24.253], [3.909, 7.858, 24.683], [5.34, 4.361, 23.148], [7.148, 2.197, 17.158], [6.781, 6.05, 20.531], [1.506, 2.603, 22.685], [4.224, 2.61, 22.868], [9.439, 7.705, 19.25], [6.767, 9.045, 17.378], [5.704, 2.296, 18.69], [5.339, 7.862, 23.145], [5.341, 0.861, 23.147], [2.646, 9.915, 15.729], [1.464, 7.86, 24.644], [9.147, 4.356, 24.685], [10.774, 7.815, 21.032], [10.594, 7.859, 23.169], [5.64, 4.315, 20.986], [0.654, 0.836, 20.896], [3.055, 6.982, 15.05], [1.465, 0.86, 24.644], [9.151, 0.855, 24.686], [7.914, -0.158, 18.65], [9.479, 6.108, 22.875], [3.908, 4.36, 24.682], [6.65, 7.483, 15.902], [4.866, 8.706, 14.425], [3.69, 3.739, 17.854], [2.91, 5.578, 13.913], [1.32, 8.604, 14.576], [5.726, 8.958, 12.606], [7.989, 7.994, 20.537], [10.411, 9.518, 19.187], [8.197, 2.682, 18.928], [4.765, 7.362, 15.725], [8.092, 9.296, 11.543], [1.601, 4.803, 14.798], [8.152, 5.965, 16.332], [7.19, 7.44, 12.959], [4.013, 9.704, 10.806], [5.582, 2.566, 15.614], [2.496, -0.044, 17.419], [6.532, 0.25, 16.355], [7.254, 4.137, 16.869], [10.341, -0.081, 15.15], [0.421, 3.714, 14.126], [9.449, 4.704, 14.154], [4.4, 5.318, 17.935], [1.364, 5.638, 16.875], [4.742, 0.555, 15.146], [4.902, 5.563, 16.249], [8.222, 5.963, 18.94], [0.464, 2.396, 15.24], [10.776, 2.744, 19.136], [5.387, 4.275, 15.048], [8.873, 0.478, 13.502], [4.175, 0.465, 12.982], [3.802, 1.146, 17.256], [2.996, 6.376, 18.357]]}, "run_times": ["melt and quench of 2 cells with the learned potential PET-MAD, 64 runs (177 atoms): 2,208 to 4,843 s each on 4 vCPUs (AMD EPYC, Intel Xeon).", "r²SCAN relaxation, 127 runs (177 atoms): 506 to 12,526 s each on 16 vCPUs (AMD EPYC, Intel Xeon).", "HSE06 single point, 4 runs (177 atoms): 598 to 713 s each on 16 vCPUs (AMD EPYC).", "r²SCAN relaxation, with no result as it passed its time limit: 21,604 s on 16 vCPUs (AMD EPYC)."]}